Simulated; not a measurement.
{"formula": "CsCoO2", "space_group": "Cmce", "property": "electric field gradients and quadrupole couplings", "method": {"name": "r²SCAN+U (U = 2.3 eV on Co)", "program": "dft", "known_error": "In our tests on 74 crystals, none a known magnet or with a U, 83 quadrupole couplings lay typically 10% from the measured ones, but small ones can be far off, and in four salts with nearly degenerate d orbitals Fe's Mössbauer splittings were mostly 1.6 to 3 times too large."}, "notes": ["The gradients are for atoms at rest. Vzz is the tensor's principal value of largest size. A coupling is the size of eQVzz/h, for the isotope's tabulated quadrupole moment Q (Stone, IAEA, INDC(NDS)-0833, 2021). A site's number counts its element's sites in the structure's order.", "The gradients are those of the magnetic state, whose order, uneven filling of the orbitals or slight distortion can give a site a gradient or an asymmetry that the structure's symmetry forbids. Where it makes a site's atoms differ, the largest is given. An NQR line leaves out the hyperfine field of that order, which would split it.", "The remaining notes are on the crystal's structure and ground state.", "In our tests on oxides, the gap in r²SCAN with a U missed measured ones by 0.5 eV on average, and was about as often too wide as too narrow.", "r²SCAN+U can choose the wrong magnetic order, or give one to a crystal that really has none."], "caution": "The crystal's structure or ground state is in some doubt; see the notes after the results.", "values": {"sites": {"Cs": {"Vzz_1e21_V_per_m2": 7.0, "asymmetry": 0.35, "isotope": "133Cs", "quadrupole_coupling_size_MHz": 0.581, "highest_NQR_line_MHz": 0.123}, "Co": {"Vzz_1e21_V_per_m2": 14.5, "asymmetry": 0.72, "Vzz_axis": "along a", "isotope": "59Co", "quadrupole_coupling_size_MHz": 148, "highest_NQR_line_MHz": 29.9}, "O1": {"Vzz_1e21_V_per_m2": 4.87, "asymmetry": 0.48, "isotope": "17O", "quadrupole_coupling_size_MHz": 3.02, "highest_NQR_line_MHz": 0.869}, "O2": {"Vzz_1e21_V_per_m2": 2.65, "asymmetry": 0.44, "isotope": "17O", "quadrupole_coupling_size_MHz": 1.64, "highest_NQR_line_MHz": 0.475}}}, "structure": {"cell": {"a": 6.128, "b": 12.189, "c": 8.286}, "sites": [["Cs", "8f", 0, 0.1635, 0.073], ["Co", "8f", 0, 0.0485, 0.6481], ["O", "8e", 0.25, 0.4156, 0.25], ["O", "8f", 0, 0.099, 0.4306]], "relaxed_in": "r²SCAN+U (U = 2.3 eV on Co)", "starting_structure": "a calculated one from the Materials Project"}, "ground_state": {"method": "r²SCAN+U", "program": "dft", "energy_above_hull_meV_per_atom": 0, "magnetic_order": "antiferromagnetic"}, "notes_on_the_results": {"notes": ["By Löwdin's projections, Co's d orbitals hold 7.02 electrons, and dxy + dx²−y² − (dxz + dyz)/2 − dz² is +0.61, with z along the axis of Vzz. These counts move charge from anions to cations, so they compare only between sites with like neighbours, and to about 0.03 electron. A positive imbalance makes Vzz more positive, but uneven p orbitals, which aren't counted, often outweigh it.", "The remaining notes are on the crystal's structure and ground state.", "The electrons with a U may settle in several states, and this is the lowest that a search found in this cell."]}, "run_times": {"this_property": ["r²SCAN+U single point with electric field gradients (16 atoms, 144 k-points, spin-polarised): 38 s on 16 vCPUs (AMD EPYC).", "r²SCAN+U single point (16 atoms, 144 k-points, spin-polarised): 50 s on 16 vCPUs (AMD EPYC).", "Together these used 23 vCPU-minutes."]}}